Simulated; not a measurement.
{"formula": "CaLa3Ir", "space_group": "P2_1", "property": "electric field gradients and quadrupole couplings", "method": {"name": "r²SCAN", "program": "dft", "known_error": "These runs use the DFT code's usual PAW data, as the ground state did."}, "notes": ["The gradients are for atoms at rest. Vzz is the tensor's principal value of largest size. A coupling is the size of eQVzz/h, for the isotope's tabulated quadrupole moment Q (Stone, IAEA, INDC(NDS)-0833, 2021). A site's number counts its element's sites in the structure's order.", "Spin–orbit coupling is left out, which can move the gradients at and beside Ir. In our tests it moved some heavy elements' by next to nothing, and Bi's in Bi₂Se₃ by over half.", "The gradients are those of the magnetic state, whose order, uneven filling of the orbitals or slight distortion can give a site a gradient or an asymmetry that the structure's symmetry forbids. Where it makes a site's atoms differ, the largest is given. An NQR line leaves out the hyperfine field of that order, which would split it."], "caution": "Some of these results are doubtful; see the notes after them.", "structure": {"cell": {"a": 6.366, "b": 7.312, "c": 7.561, "beta": 98.06}, "sites": [["Ca", "2a", 0.0188, 0, 0.1005], ["La", "2a", 0.0773, 0.4615, 0.4144], ["La", "2a", 0.4565, 0.7493, 0.7376], ["La", "2a", 0.478, 0.2485, 0.7493], ["Ir", "2a", 0.3105, 0.0268, 0.4571]], "relaxed_in": "r²SCAN", "starting_structure": "a calculated one from the Alexandria database"}, "values": {"sites": {"Ca": {"Vzz_1e21_V_per_m2": -2.16, "asymmetry": 0.1, "isotope": "43Ca", "quadrupole_coupling_size_MHz": 2.13, "highest_NQR_line_MHz": 0.455}, "La1": {"Vzz_1e21_V_per_m2": -6.37, "asymmetry": 0.52, "isotope": "139La", "quadrupole_coupling_size_MHz": 31.7, "highest_NQR_line_MHz": 6.6}, "La2": {"Vzz_1e21_V_per_m2": 3.45, "asymmetry": 0.97, "isotope": "139La", "quadrupole_coupling_size_MHz": 17.2, "highest_NQR_line_MHz": 3.32}, "La3": {"Vzz_1e21_V_per_m2": -5.27, "asymmetry": 0.77, "isotope": "139La", "quadrupole_coupling_size_MHz": 26.2, "highest_NQR_line_MHz": 5.27}, "Ir": {"Vzz_1e21_V_per_m2": 25.4, "asymmetry": 0.73, "Vzz_axis": "at 18° to its shortest bond (to La)", "isotope": "191Ir", "quadrupole_coupling_size_MHz": 502, "highest_NQR_line_MHz": 272}}}, "ground_state": {"method": "r²SCAN", "program": "dft", "energy_above_hull_meV_per_atom": 40, "magnetic_order": "antiferromagnetic"}, "notes_on_the_results": {"notes": ["The gradient at Ir is less sure than the known error says.", "At Ca, La1, La2 and La3, a coarser mesh of k-points may change the gradient by up to a quarter, or by 0.04 × 10²¹ V/m² where it is small.", "Where the asymmetry is near 1, Vzz's sign and axis say little.", "The remaining notes are on the crystal's structure and ground state.", "Only some starts reach its moments, and DFT often gives such a metal moments that the real one lacks, so this one's may not be real."]}, "run_times": {"this_property": ["r²SCAN single point with electric field gradients (10 atoms, 1,152 k-points, spin-polarised): 18 min on 60 vCPUs (Intel Xeon).", "r²SCAN single point with electric field gradients on a coarser k-mesh as a check (10 atoms, 504 k-points, spin-polarised): 17 min on 16 vCPUs (Intel Xeon).", "Together these used 22 vCPU-hours."]}}